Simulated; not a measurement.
{"formula": "YbCmO4", "space_group": "R-3m", "property": "optical response and colour of a metal", "method": {"name": "r²SCAN", "program": "dft", "known_error": "In our tests on 21 metals, its reflectance near 633 nm missed the measured one by 4 percentage points in the median, but by 19 to 28 in copper, TiN and AuAl₂, and in an earlier test by 38 in VN."}, "notes": ["The spectrum is that of independent particles, without local fields or spin–orbit coupling. The free electrons' damping isn't calculated, but taken as 0.1 eV. The transitions between bands are smeared by 0.1 eV, and their lifetimes, which would smooth peaks and dips, are left out.", "A reflectance is a flat surface's at normal incidence, and the colour is that of its mirror reflection in daylight. They and ε are means over polarisations. The film is free-standing and has that mean ε, and the sunlight is AM1.5G. The sphere is far smaller than the wavelength, and a value for a range is a mean over photon energy.", "These are the figures of the magnetic order that is given, and can change much with that order. The plasma energy and colour can be far off if the moments are false. Correlation, which makes the electrons of a narrow f band heavier, is left out, so the real plasma energies are probably lower. r²SCAN misplaces the f levels of Yb and Cm, so the transitions from or to them are unreliable.", "The lowest plasmon is taken as the first energy at which ε₁ rises through zero with an ε₂ under 2, or under 5 if that zero is sharp. The strongest peak of energy loss can lie far higher. Over 8 eV ε₁ often grazes zero, so the plasmon can be many eV wide, and another zero could have counted. Its energy hasn't been tested against measurement.", "The remaining notes are on the crystal's structure and ground state.", "Nearly all the compounds of Cm from which the hull is built are copies of like elements' compounds, so a missing competing phase is likelier than usual.", "r²SCAN binds trivalent Yb too weakly, by about 0.6 eV for each Yb atom beyond its usual error, and divalent YbCl₂ by 0.4, in our tests against measurement. It also puts Yb's filled 4f levels too high, which narrows the gap of a compound of divalent Yb or closes it.", "r²SCAN can give a metal moments that are too large, or that the real one lacks, and can choose the wrong order."], "caution": "The crystal's structure or ground state is in some doubt; see the notes after the results.", "structure": {"cell": {"a": 3.805, "c": 17.958}, "sites": [["Yb", "3a", 0, 0, 0], ["Cm", "3b", 0, 0, 0.5], ["O", "6c", 0, 0, 0.1269], ["O", "6c", 0, 0, 0.3767]], "relaxed_in": "r²SCAN", "starting_structure": "a guess, made by putting other elements into another crystal's structure, with its cell estimated from like compounds, by learned potentials and a fit to DFT's volumes"}, "values": {"unscreened_plasma_energy_of_free_electrons_eV": 1.87, "least_unscreened_plasma_energy_over_polarisations_eV": 1.37, "polarisation_of_plasmon_and_onset": "across c", "lowest_plasmon_eV": 15.21, "interband_onset_eV": null, "reflectance_percent": {"450 nm": 17, "550 nm": 25, "633 nm": 21, "650 nm": 21}, "permittivity_at_633_nm": {"ε1": 3.1, "ε2": 4.3}, "interband_ε2": {"0.5 eV": 30, "0.75 eV": 14, "1 eV": 6.2, "1.25 eV": 4.1, "1.5 eV": 4.1, "2 eV": 4.4, "3 eV": 2.2, "5 eV": 2.1}, "colour_CIELAB": {"L*": 56, "a*": -11, "b*": 12, "C*": 16}, "sunlight_absorbed_by_an_opaque_piece_percent": 68, "daylight_through_a_10_nm_film_percent": 60, "width_of_hyperbolic_range_eV": 0.0, "absorption_of_a_small_sphere_in_water_um2_per_um3": {"400 to 700 nm": 20, "700 to 1350 nm": 17}, "mean_interband_ε2_from_800_to_2500_nm": 9.8}, "ground_state": {"method": "r²SCAN", "program": "dft", "energy_above_hull_meV_per_atom": 64, "magnetic_order": "ferrimagnetic"}, "notes_on_the_results": {"notes": ["The free electrons' plasma energy is 1.87 eV (2.1 across c and 1.4 along c). The plasmon is given for light polarised across c, where the crystal conducts best. That polarisation's ε₁ first rises through zero at 1.32 eV, but with an ε₂ of 3.5 that is too damped to count as a plasmon. With such a loss a zero counts only if its width is under a fifth of its energy, and this one's width is 0.56 eV. The lowest zero that is sharp, or has little loss, is the plasmon at 15.21 eV. By axis, the lowest plasmons are: none under 8 eV (a zero at 1.32 eV is too damped) across c and 5.10 eV (a zero at 1.22 eV is too damped) along c.", "Up to 8 eV, the mean ε₂ of the transitions between bands has local peaks of 6.0 at 2.4 eV and 5.4 at 4.2 eV. For light polarised across c, the ε₂ of the transitions between bands is already over 1 at 0.3 eV, the lowest energy that is looked at, so no onset is given. A clear window, in which it stays under 1 just above the plasmon, is looked for only where the plasmon lies under 5 eV.", "At 633 nm, depending on the polarisation, it reflects 20% across c and 24% along c, a contrast of 4 points.", "Between 0.5 and 5 eV, a small sphere of it in water absorbs with its most prominent peak at 4.92 eV, where its cross-section for each volume is 56 μm² per μm³ and ε is −0.71 + 3.0i for the polarisation that absorbs most. The sphere's plasmon needs ε₁ near −3.5 and a small ε₂.", "From 4.63 eV to 5.10 eV, ε₁ is negative for one polarisation and positive for another, and that is the widest of several such stretches. But to count as hyperbolic it has to be larger in size than ε₂ in both, and no such range is 0.05 eV wide. Within that stretch it comes nearest at 4.96 eV, where ε is 1.6 + 2.1i across c and −0.64 + 2.6i along c.", "The remaining notes are on the crystal's structure and ground state.", "One compound that might be among its lowest competing phases, Yb₆Cm₃O₁₇ (structure by analogy, space group C2, with 26 atoms in its primitive cell), went uncalculated, so the energy above the hull may be too low.", "With an open 4f shell on Yb, the crystal may really have a gap: in our tests r²SCAN left none in NaYbS₂, to which HSE06 gave 2.2 eV."]}, "run_times": {"this_property": ["r²SCAN single point with independent-particle optics (6 atoms, 1,323 k-points, 42 empty bands, k·p interpolation between the k-points, spin-polarised): 36 min on 4 vCPUs (Intel Xeon)."]}}